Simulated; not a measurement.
{"formula": "Y8SiSe3S4", "space_group": "R-3m", "property": "orbital make-up of the electronic states", "method": {"name": "r²SCAN, with Löwdin's projections of the states", "program": "our DFT code", "known_error": "In our tests on 61 crystals, our DFT code and VASP agreed within 0.05 eV on a centre and 1 point on a share nine times in ten, but another choice of orbitals often changes a share by 10 to 60% of itself, and typically moves a centre by 0.1 eV, or by 0.3 for an early metal's d and 0.7 for a metal's p."}, "notes": ["Our DFT code projects the states on free atoms' orbitals, made orthogonal by Löwdin's method, and our own script averages over energy, so counts and shares are approximate.", "A shell's centre is the mean energy of the middle 80% of its filled states, over all its element's atoms, and its marks are the means around their 10% and 90% points. Its count includes its share of the bonds, so a formally empty shell has one too.", "Energies are from the Fermi level, and states are counted down to −17 eV. A shell may have gaps between its marks, so its centre is a mean and needn't be a level. Weight in a distant band can pull a mark far out, and the centre too.", "Densities of states are of both spins, and are converged to about 5%, except beside narrow peaks and in dips. Those at the Fermi level are averaged over about 0.1 eV, so beside a steep edge they take in its tail.", "The rest of the states lies in shells that aren't named, such as most elements' outer s, or in no orbital, as between the atoms. Most metals' empty p shells aren't projected on, so their neighbours' counts and shares take in part of that weight.", "The d shell of Y is wide enough to take in part of the neighbours' states, so its weight in the filled states and at the Fermi level can be too high.", "These states are calculated without spin–orbit coupling, which would split Se 4p."], "values": {"filled_shells": {"Y 4d": {"electrons_per_atom": 2.1, "centre_eV": null, "lower_mark_eV": null, "upper_mark_eV": -0.4}, "Si 3p": {"electrons_per_atom": 3.2, "centre_eV": -2.25, "lower_mark_eV": -3.5, "upper_mark_eV": -1.6}, "Se 4p": {"electrons_per_atom": 4.6, "centre_eV": -4.96, "lower_mark_eV": -6.2, "upper_mark_eV": -4.1}, "S 3p": {"electrons_per_atom": 4.6, "centre_eV": -5.5, "lower_mark_eV": -6.5, "upper_mark_eV": -4.5}}, "states_at_the_fermi_level_per_eV_per_atom": 0.38, "mean_states_per_eV_per_atom_in_ranges_from_the_fermi_level": {"−1.5 to 0 eV": 0.24, "−0.3 to 0 eV": 0.3, "0 to 0.3 eV": 0.41, "0 to 1.5 eV": 0.55}, "shares_at_the_fermi_level_percent": {"Y 4d": 83, "Se 4p": 4, "S 3p": 4, "Si 3p": 2, "the rest": 7}, "states_at_the_fermi_level_per_eV_per_atom_of_its_element": {"Y 4d": 0.64, "Si 3p": 0.12, "Se 4p": 0.08, "S 3p": 0.059}}, "structure": {"cell": {"a": 8.013, "c": 19.603}, "sites": [["Y", "6c", 0, 0, 0.2426], ["Y", "18h", 0.1602, 0.8398, 0.0861], ["Si", "3a", 0, 0, 0], ["Se", "9e", 0.5, 0, 0], ["S", "3b", 0, 0, 0.5], ["S", "9d", 0.5, 0, 0.5]], "relaxed_in": "r²SCAN", "starting_structure": "a calculated one from the Alexandria database"}, "ground_state": {"method": "r²SCAN", "program": "our DFT code", "energy_above_hull_meV_per_atom": 11, "magnetic_order": "none"}, "notes_on_the_results": {"notes": ["Part of Y 4d lies far down, among the s bands, which pull its lower mark down to −10.5 eV, and can pull its centre too, which comes out at −3.79 eV, so neither is given as a value.", "Within 1.5 eV of the Fermi level the density of states, per eV and atom and averaged over about 0.1 eV, is highest (0.89) at the upper end of that range. Within 1.5 eV of the Fermi level it is lowest (0.089) at the lower end of that range."]}, "run_times": {"this_property": ["Our DFT code, r²SCAN single point with density of states (16 atoms, 6×6×6 k-mesh, 10×10×10 k-mesh for the density of states): 34 s on 16 vCPUs (AMD EPYC)."]}}